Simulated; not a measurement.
{"formula": "LaMg4Cu", "space_group": "P-62m", "property": "surface energy and work function", "of": {"face": "(1 0 -1 0)", "terminations": ["Mg, with Mg at 0.17 Å and Mg at 0.78 Å beneath it as cut", "LaMg2Cu, with Mg at 1.47 Å beneath it as cut"]}, "method": {"name": "r²SCAN on a slab", "program": "dft", "known_error": "In our r²SCAN tests, work functions were 0.2 eV too low on average and up to 0.7 (37 faces of 16 crystals), and five elements' mean surface energies within 21% of measurement; compounds' are untested."}, "notes": ["The surface stress is rough: in our test on one face of a metal, it went from 0.8 to 1.9 N/m with the mesh and the thickness.", "The cut breaks 21.3 Mg–Mg (2.94 to 3.28 Å), 12.8 La–Mg (3.51 to 3.66 Å), 6.4 Mg–Cu (2.59 to 2.84 Å) and 2.1 La–Cu (3.12 Å) bonds per nm², for the two new faces together.", "The slab's two sides differ, so its energy and stress are their means, and any pair of numbers is in the order of the terminations.", "The slab is bare and stoichiometric. A learned potential (PET-OMat) chose its cut and starting positions, from which r²SCAN relaxed it, with its middle held. A reconstruction may have been missed, and no other thickness was tried."], "caution": "The crystal's structure or ground state is in some doubt; see the notes after the results.", "structure": {"cell": {"a": 10.294, "c": 4.562}, "sites": [["La", "3f", 0.4067, 0, 0], ["Mg", "3f", 0.748, 0, 0], ["Mg", "3g", 0.1646, 0, 0.5], ["Mg", "6k", 0.1838, 0.7035, 0.5], ["Cu", "1a", 0, 0, 0], ["Cu", "2c", "1/3", "2/3", 0]], "relaxed_in": "r²SCAN", "starting_structure": "a calculated one from the Materials Project", "slab": {"atoms": 36, "thickness_A": 17.8, "surface_cell": {"a": 4.56, "b": 10.29, "gamma": 90.0}}}, "values": {"mean_surface_energy_J_per_m2": 0.99, "work_function_eV": [3.44, 3.29], "mean_tensile_surface_stress_averaged_over_directions_N_per_m": 0.6, "outer_atoms_move_out_from_slab_middle_A": [{"Mg": 0.03}, {"La": -0.16, "Mg": {"least": -0.11, "greatest": 0.01}, "Cu": -0.2}]}, "ground_state": {"method": "r²SCAN", "program": "dft", "energy_above_hull_meV_per_atom": 11, "magnetic_order": "none"}, "notes_on_the_results": {"notes": ["Another cut of this face gives 0.95 J/m², as the mean of its two sides.", "Another cut of this face gives 1.01 J/m².", "The remaining notes are on the crystal's structure and ground state.", "Learned potentials relaxed some other structures of this formula and put them higher, and DFT didn't calculate them, so one may still be lower."]}, "run_times": {"this_property": ["The learned potential PET-OMat, first guess at the structure, which DFT may not use (18 atoms): 7 s on 4 vCPUs (AMD EPYC).", "The learned potential PET-OMat, screening and relaxations of candidate slabs, 3 runs (at most 112 atoms): from 30 s (1 face) to 3.4 min (10 faces) on 16 vCPUs (AMD EPYC), summing to 5.2 min.", "r²SCAN relaxation in a fixed cell, 6 runs (cell with vacuum, 4 steps): from 42 s (54 atoms, 16 k-points) to 3.6 min (72 atoms, 16 k-points) on 16 vCPUs (AMD EPYC), summing to 9.3 min.", "r²SCAN single point, 10 runs: from 28 s (18 atoms, 540 k-points) to 3.2 min (72 atoms, 24 k-points, cell with vacuum) on 16 vCPUs (AMD EPYC), summing to 14 min.", "Together these used 7.7 vCPU-hours.", "These runs were for 6 cuts of its faces together."]}}